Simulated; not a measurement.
{"formula": "LaMgCu10", "space_group": "Pmmm", "property": "relaxed structure and formation energy", "method": {"name": "r²SCAN", "program": "dft", "known_error": "On alloys and other crystals with few anions or none in our tests, it missed measured formation enthalpies by 0.05 eV per atom and volumes by 1.5% on average. Its competing phases and elements may have used any of our builds. Put on one zero, their energies agreed within 0.13 meV per atom in nine of ten, but about one magnetic run in fifty ended in another state."}, "notes": ["A learned potential took the relaxation's first steps, and DFT finished it. No distortion of lower symmetry was looked for, except any that an order of spins or orbitals brings, so the crystal may be unstable against one.", "The hull is built from a list of measured and predicted phases of these elements, in the same method. Most of those were relaxed by a learned potential and then loosely by DFT, which in a few left the potential's cell as it was.", "In our tests the cohesive energies of 22 transition metals missed by 0.4 eV per atom on average, and a compound carries its elements' errors in proportion.", "The states at the Fermi level are averaged over about 0.1 eV.", "A label such as Cu1 counts that element's sites, in the structure's order.", "The formation energy is relative to double hcp La, hcp Mg and fcc Cu.", "Our list of phases has no other structure of this formula, so none was compared."], "values": {"formation_energy_eV_per_atom": -0.08, "energy_above_hull_meV_per_atom": 37, "cohesive_energy_eV_per_atom": 3.8, "band_gap_eV": 0.0, "states_at_fermi_level_per_eV_per_atom": 0.39, "unenhanced_sommerfeld_coefficient_mJ_per_K2_per_mol_of_atoms": 0.93, "density_g_per_cm3": 7.61, "volume_Å3_per_atom": 14.52, "magnetic_order": "none", "dimensions_of_bonding": 3, "is_polar": false, "nearest_neighbours_Å": {"Cu–Cu": 2.43, "Mg–Cu": 2.69, "La–Cu": 2.96}, "neighbours": {"La": "18 Cu at 2.96 to 3.26 Å", "Mg": "18 Cu (6 at 2.69 to 2.81 and 12 at 3.17 to 3.21 Å)", "Cu1": "8 Cu (4 at 2.43 and 4 at 2.44 Å) and 4 Mg at 3.21 Å [distorted icosahedron]", "Cu2": "8 Cu (4 at 2.53 and 4 at 2.60 Å) and 4 La at 3.21 Å [distorted icosahedron]", "Cu3": "9 Cu at 2.43 to 2.83 Å, 2 Mg at 2.81 Å and 1 La at 2.98 Å", "Cu4": "8 Cu (4 at 2.45, 2 at 2.60 and 2 at 2.83 Å), 1 Mg at 2.69 Å and 2 La at 2.96 Å", "Cu5": "8 Cu at 2.44 to 2.53 Å, 2 Mg at 3.17 Å and 2 La at 3.26 Å [distorted icosahedron]"}, "lowest_mixture_of_other_formulas": [{"formula": "LaMg2Cu9", "space_group": "P6_3/mmc", "share_of_atoms": 0.5, "formation_energy_eV_per_atom": -0.149, "structure_is_from": "the Materials Project"}, {"formula": "LaCu13", "space_group": "Fm-3c", "share_of_atoms": 0.438, "formation_energy_eV_per_atom": -0.077, "structure_is_from": "the Materials Project"}, {"formula": "LaCu5", "space_group": "P6/mmm", "share_of_atoms": 0.062, "formation_energy_eV_per_atom": -0.137, "structure_is_from": "the Materials Project"}], "energy_above_that_mixture_meV_per_atom": 37}, "structure": {"cell": {"a": 4.076, "b": 4.967, "c": 8.606}, "sites": [["La", "1a", 0, 0, 0], ["Mg", "1g", 0, 0.5, 0.5], ["Cu", "1d", 0.5, 0, 0.5], ["Cu", "1f", 0.5, 0.5, 0], ["Cu", "2q", 0, 0, 0.3466], ["Cu", "2r", 0, 0.5, 0.188], ["Cu", "4v", 0.5, 0.2521, 0.2573]], "relaxed_in": "r²SCAN", "before_relaxation": {"source": "a calculated one from the Alexandria database", "space_group": "Pmmm", "cell": {"a": 4.106, "b": 5.033, "c": 8.71}, "sites": [["La", "1a", 0, 0, 0], ["Mg", "1g", 0, 0.5, 0.5], ["Cu", "1d", 0.5, 0, 0.5], ["Cu", "1f", 0.5, 0.5, 0], ["Cu", "2q", 0, 0, 0.3462], ["Cu", "2r", 0, 0.5, 0.1862], ["Cu", "4v", 0.5, 0.2522, 0.2567]]}}, "notes_on_the_results": {"notes": ["The relaxed crystal is itself among the listed phases, one from Alexandria.", "No lower state came from starting with parallel spins."]}, "run_times": {"relaxation_and_ground_state": ["The learned potential PET-MAD, first guess at the structure, which DFT may not use (12 atoms): 12 s on 4 vCPUs (Intel Xeon).", "r²SCAN single point, 5 runs (12 atoms): from 12 s (180 k-points, light settings) to 19 s (504 k-points) on 4 vCPUs (AMD EPYC), summing to 76 s.", "r²SCAN relaxation (12 atoms, 240 k-points, 6 steps): 11 s on 16 vCPUs (AMD EPYC).", "r²SCAN single point with band energies (12 atoms, 252 k-points, bands at 236 k-points): 15 s on 16 vCPUs (AMD EPYC).", "Together these used 13 vCPU-minutes."]}}